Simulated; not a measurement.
{"formula": "C8H10N4O4", "space_group": "P-1", "property": "refractive index and optical absorption", "method": {"name": "r²SCAN+rVV10 by independent particles, moved to HSE06's gap, without excitons, local fields, phonons or spin–orbit coupling", "program": "dft", "known_error": "In our tests on three crystals of molecules or rare-gas atoms the refractive index was 6 to 9% too high, partly because their relaxed cells are denser than the measured ones."}, "notes": ["Local fields, which are strong in a molecule or a molecular ion, would lower the index most along its bonds, and can halve the birefringence, though they hardly changed a carbonate's.", "The onsets rest on HSE06's gap, which is too narrow in such crystals, and leave out excitons, which lower a real edge and so take back much of that error, or reverse it. In our two tests, that gap lay 0.3 and 0.4 eV above the measured edge of absorption.", "Coordinates of k are in the reciprocal axes of the conventional cell.", "The remaining notes are on the crystal's structure and ground state.", "In a crystal of molecules, the gap in r²SCAN+rVV10 was typically 35 to 45% narrower than by G₀W₀ in our tests."], "values": {"refractive_index_at_long_wavelengths": 1.78, "electronic_permittivity": 3.18, "refractive_index_at_589_nm": 1.84, "refractive_index_at_589_nm_by_polarisation": {"at 62° from b": 1.5, "at 33° from b": 1.87, "at 28° from c": 2.11}, "birefringence_at_long_wavelengths": 0.524, "birefringence_at_589_nm": 0.615, "abbe_number": 16, "onset_of_direct_absorption_at_1_per_μm_eV": 3.77, "onset_above_band_gap_eV": 0.03, "onset_of_direct_absorption_at_10_per_μm_eV": 3.98, "direct_absorption_at_589_nm_per_μm": 0, "efficiency_of_an_ideal_solar_cell_0.5_μm_thick_by_direct_absorption_percent": 0.4}, "structure": {"cell": {"a": 8.17, "b": 8.052, "c": 8.391, "alpha": 111.45, "beta": 99.7, "gamma": 109.91}, "sites": [["C", "2i", 0.0406, 0.1986, 0.2985], ["C", "2i", 0.1095, 0.7686, 0.6362], ["C", "2i", 0.1513, 0.3926, 0.9179], ["C", "2i", 0.1614, 0.8406, 0.5161], ["C", "2i", 0.2385, 0.2842, 0.9821], ["C", "2i", 0.3199, 0.644, 0.6269], ["C", "2i", 0.372, 0.7145, 0.5054], ["C", "2i", 0.3853, 0.2468, 0.9105], ["H", "2i", 0.0155, 0.7005, 0.8876], ["H", "2i", 0.0009, 0.3114, 0.8689], ["H", "2i", 0.0982, 0.9226, 0.4737], ["H", "2i", 0.192, 0.539, 0.0294], ["H", "2i", 0.1964, 0.4139, 0.8095], ["H", "2i", 0.2793, 0.0168, 0.1734], ["H", "2i", 0.3092, 0.8872, 0.2693], ["H", "2i", 0.3858, 0.5648, 0.672], ["H", "2i", 0.4791, 0.693, 0.4516], ["H", "2i", 0.4498, 0.876, 0.0825], ["O", "2i", 0.1306, 0.129, 0.3614], ["O", "2i", 0.2957, 0.8975, 0.1544], ["O", "2i", 0.4361, 0.3085, 0.8056], ["O", "2i", 0.4492, 0.1431, 0.9693], ["N", "2i", 0.0716, 0.254, 0.1669], ["N", "2i", 0.1878, 0.6696, 0.6916], ["N", "2i", 0.2026, 0.2214, 0.0988], ["N", "2i", 0.2919, 0.8122, 0.4497]], "relaxed_in": "r²SCAN+rVV10", "starting_structure": "a measured one from the Crystallography Open Database"}, "ground_state": {"method": "r²SCAN+rVV10", "program": "dft", "energy_above_hull_meV_per_atom": 236, "magnetic_order": "none"}, "notes_on_the_results": {"notes": ["Every transition is moved up by 0.90 eV, which makes the least direct gap 3.74 eV, as in HSE06. That is also its band gap.", "The transition across r²SCAN+rVV10's least direct gap, at the zone-boundary point k = (0, 0, 0.5), is forbidden or nearly so: its Kane energy 2|p|²/m is under 0.01 eV. The first transition at that point whose mean Kane energy is 1 eV or more lies 0.31 eV higher.", "Some polarisation reaches 1 per μm at 3.76 eV, and at 3.86 eV all of them do, a spread of 0.10 eV. The first polarisation lies at 24° from c and the last at 30° from a, 87° apart.", "Up to 11 eV, the mean ε₂, smoothed by 0.1 eV, has 5 peaks, of which the lowest in energy and the most prominent are 3.2 at 4.2 eV, 3.4 at 4.8 eV, 1.4 at 6.5 eV and 1.7 at 9.7 eV.", "The remaining notes are on the crystal's structure and ground state.", "Its volume ends 6% smaller than in the measured structure from which it began. The calculation leaves out thermal and zero-point expansion."]}, "run_times": {"this_property": ["HSE06 single point with band energies (52 atoms, 3×3×3 k-mesh, bands at 10 k-points): 26 s on 32 vCPUs (AMD EPYC).", "r²SCAN+rVV10 single point with independent-particle optics (52 atoms, 48 k-points, 203 bands, k·p interpolation between the k-points): 45 s on 16 vCPUs (AMD EPYC).", "r²SCAN+rVV10 single point with independent-particle optics (52 atoms, 48 k-points, 1 k-point for the optics, 71 empty bands): 35 s on 16 vCPUs (Intel Xeon).", "Together these used 35 vCPU-minutes."]}}